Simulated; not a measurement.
{"formula": "Sc2O3", "space_group": "Ia-3", "property": "the elastic constants, and the bulk, shear and Young's moduli", "method": {"name": "small strains, starting from the crystal as relaxed in r²SCAN+D3", "program": "our DFT code", "run_in": "r²SCAN+D3", "as_run": ["Our DFT code strained the relaxed crystal, in r²SCAN+D3."], "in_general": "The cell is strained slightly along each independent direction, its atoms are relaxed, and the elastic constants are read from the stresses, in the ground state's own method and magnetic order. The moduli are Hill's means for a dense polycrystal at 0 K. They say how a perfect crystal gives at first, and nothing of when it yields or breaks. Our DFT code, VASP or ABINIT gives the forces and stresses, and our own scripts fit the constants to them. Outside our DFT code they also relax the atoms, and they correct VASP's stress for its cutoff."}, "notes": ["Our DFT code strained the relaxed crystal, in r²SCAN+D3."], "structure": {"cell": {"a": 9.807}, "sites": [["Sc", "8a", 0, 0, 0], ["Sc", "24d", 0.2859, 0, 0.25], ["O", "48e", 0.0954, 0.1417, 0.6311]], "relaxed_in": "r²SCAN+D3", "starting_structure": "a measured one from the Crystallography Open Database"}, "values": {"bulk_modulus_in_GPa": 186, "shear_modulus_in_GPa": 88, "Young's_modulus_in_GPa": 227}, "notes_on_the_results": {"notes": ["Elastic constants in GPa (atoms relaxed under strains of about 1%): C₁₁ = 291, C₁₂ = 133, C₄₄ = 93.8.", "A polycrystal, by Hill's mean: bulk modulus 186 GPa, shear modulus 87.5 GPa, Young's modulus 227 GPa, Poisson's ratio 0.30."]}, "run_times": {"this_calculation": ["Our DFT code, r²SCAN+D3 relaxation in a fixed cell for the elastic constants, 3 runs (40 atoms, 4×4×4 k-mesh): from 16 s (3 steps) to 1.9 min (4 steps) on 16 vCPUs, summing to 3.2 min."]}}